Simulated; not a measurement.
{"formula": "CdFe2O4", "space_group": "Fd-3m", "property": "infrared spectrum", "method": {"name": "r²SCAN+U (U = 2.5 eV on Fe), from the harmonic vibrations at Γ and the Born charges, with those charges from Berry phases, and with the electronic permittivity in HSE06", "program": "dft", "known_error": "In our tests of r²SCAN on 200 measured infrared and Raman lines of 41 crystals, half of the frequencies were within 1.6% and nine in ten within 7%, soft ones worst, but no intensity was compared with a measurement; none of those tests was on a magnet."}, "notes": ["In our tests HSE06's electronic permittivity was 5% below the measured one in MnO, and 7 to 25% below PBEsol+U's in four oxides.", "By symmetry, the optical modes are A1g + Eg + 3T2g, seen in Raman spectra alone; 4T1u, seen in infrared spectra alone; and 2A2u + 2Eu + T1g + 2T2u, seen in neither.", "Only a few kinds of bond are examined in naming a mode's motion, so it may also stretch others.", "The magnetic order has less symmetry than the atoms, and the modes are averaged over its domains, so any splitting that it causes is left out.", "The lines are at their harmonic, transverse frequencies. Stability away from Γ wasn't calculated. Intensities are areas, averaged over directions and for a mole of the formula as it's written. A relative one has the largest as 100, and is null where symmetry forbids the line. Only the main shares of the kinetic energy are given.", "The remaining notes are on the crystal's structure and ground state.", "In our tests on oxides, the gap in r²SCAN with a U missed measured ones by 0.5 eV on average, and was about as often too wide as too narrow.", "r²SCAN+U can choose the wrong magnetic order, or give one to a crystal that really has none."], "caution": "Some of these results are doubtful; see the notes after them.", "values": {"infrared_active_lines": 4, "strongest_line_cm-1": 297, "its_intensity_km_per_mol": 2817, "total_intensity_km_per_mol": 5919, "highest_polar_longitudinal_frequency_cm-1": 620, "lines": [{"frequency_cm-1": 127, "symmetry": "T2g", "relative_intensity": null, "raman_active": true, "kinetic_energy": "Cd 96%"}, {"frequency_cm-1": 130, "symmetry": "T2u", "relative_intensity": null, "raman_active": false, "kinetic_energy": "Fe 92%"}, {"frequency_cm-1": 131, "symmetry": "T1u", "relative_intensity": 0, "raman_active": false, "kinetic_energy": "Cd 48%, Fe 38%"}, {"frequency_cm-1": 206, "symmetry": "Eu", "relative_intensity": null, "raman_active": false, "kinetic_energy": "Fe 100%"}, {"frequency_cm-1": 283, "symmetry": "T1g", "relative_intensity": null, "raman_active": false, "kinetic_energy": "O 100%", "motion": "stretches Fe–O"}, {"frequency_cm-1": 297, "symmetry": "T1u", "relative_intensity": 100, "raman_active": false, "kinetic_energy": "Fe 61%, O 31%", "motion": "stretches Fe–O"}, {"frequency_cm-1": 316, "symmetry": "T2u", "relative_intensity": null, "raman_active": false, "kinetic_energy": "O 92%", "motion": "stretches Fe–O"}, {"frequency_cm-1": 343, "symmetry": "Eg", "relative_intensity": null, "raman_active": true, "kinetic_energy": "O 100%", "motion": "stretches Fe–O"}, {"frequency_cm-1": 343, "symmetry": "T1u", "relative_intensity": 88, "raman_active": false, "kinetic_energy": "Fe 54%, O 43%", "motion": "stretches Fe–O"}, {"frequency_cm-1": 399, "symmetry": "A2u", "relative_intensity": null, "raman_active": false, "kinetic_energy": "Fe 97%"}, {"frequency_cm-1": 438, "symmetry": "T2g", "relative_intensity": null, "raman_active": true, "kinetic_energy": "O 97%"}, {"frequency_cm-1": 452, "symmetry": "Eu", "relative_intensity": null, "raman_active": false, "kinetic_energy": "O 100%", "motion": "stretches Fe–O"}, {"frequency_cm-1": 523, "symmetry": "T1u", "relative_intensity": 21, "raman_active": false, "kinetic_energy": "O 90%", "motion": "stretches Cd–O and Fe–O"}, {"frequency_cm-1": 561, "symmetry": "T2g", "relative_intensity": null, "raman_active": true, "kinetic_energy": "O 99%"}, {"frequency_cm-1": 640, "symmetry": "A2u", "relative_intensity": null, "raman_active": false, "kinetic_energy": "O 97%", "motion": "stretches Cd–O and Fe–O"}, {"frequency_cm-1": 664, "symmetry": "A1g", "relative_intensity": null, "raman_active": true, "kinetic_energy": "O 100%", "motion": "stretches Cd–O and Fe–O"}]}, "structure": {"origin_choice": 2, "cell": {"a": 8.733}, "sites": [["Cd", "8a", 0.125, 0.125, 0.125], ["Fe", "16d", 0.5, 0.5, 0.5], ["O", "32e", 0.2673, 0.2673, 0.2673]], "relaxed_in": "r²SCAN+U (U = 2.5 eV on Fe)", "starting_structure": "a calculated one from the Materials Project"}, "ground_state": {"method": "r²SCAN+U", "program": "dft", "energy_above_hull_meV_per_atom": 15, "magnetic_order": "antiferromagnetic"}, "notes_on_the_results": {"notes": ["The second strongest line, at 343 cm⁻¹, is 88% as strong as the strongest, so a small error could make them change places.", "The Born charges, as means over directions and each element's atoms, are 2.47 for Cd, 3.61 for Fe and −2.42 for O. A line's dipole needn't follow from the mean Born charges, since their principal values run from 2.89 to 5.05 for Fe. A flat surface's strongest phonon polariton, at which the permittivity is −1, lies at 592 cm⁻¹, and most of its motion is that of lines of higher frequency than the one at 297 cm⁻¹.", "The remaining notes are on the crystal's structure and ground state.", "In its magnetic order, a distortion strains the crystal by up to 0.5%, which is averaged out in the structure that is given."]}, "run_times": {"this_property": ["r²SCAN+U finite-difference Γ-point phonons with their ground state (28 atoms, 75 k-points, spin-polarised): 9.8 min on 16 vCPUs (Intel Xeon).", "r²SCAN+U single point with Berry-phase polarisation, 12 runs (28 atoms, 100 k-points, spin-polarised): 22 s to 2.6 min each on 16 vCPUs (Intel Xeon), summing to 17 min.", "HSE06 single point (28 atoms, 18 k-points, spin-polarised): 49 s on 16 vCPUs (Intel Xeon).", "HSE06 DFPT permittivity and Born charges with their ground state (28 atoms, 18 k-points, further k-points of its own for the field's response, spin-polarised): 10 min on 32 vCPUs (Intel Xeon).", "Together these used 13 vCPU-hours."]}}